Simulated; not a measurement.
{"title": "F₂ breaking the Si–Si back bond of (*Si)(*SiH)SiF₂, on Si(110), with one H on each top Si atom (after 1 HF)", "sort": "cleavage of a back bond", "process": "chemical etching, by neutral molecules or atoms in a vacuum, with no ions, light or solvent", "equation": "(*Si)(*SiH)SiF₂ + F₂(g) → (*SiH)SiF₃ + *SiF", "notation": "A star marks an atom that is bound to the rest of the solid, a dot a dangling bond, and (g) one molecule or atom in the gas.", "surface": "Si(110), with one H on each top Si atom. On the reacting Si atom, F took the place of H. The surface had already been through (*Si)(*SiH)₂SiF + HF(g) → (*Si)(*SiH)SiF₂ + *SiH₂. Each earlier step gave the lowest such product that a search found, whatever its barrier.", "molecules": ["F₂, fluorine"], "series": [{"series": "A molecule breaks one of a surface atom's bonds (the proton's relay: none; the surface: Si(110), with one H on each top Si atom; the site: 1; the bond: to *Si (a back bond); the atom's end groups: F₂; the atom's bonds to the solid: 2; the earlier steps: 1 × HF)", "what_changes": "the etchant", "here": "F₂"}, {"series": "A molecule breaks one of a surface atom's bonds (the etchant: F₂; the proton's relay: none; the surface: Si(110), with one H on each top Si atom; the site: 1; the atom's end groups: F₂; the atom's bonds to the solid: 2; the earlier steps: 1 × HF; the kind of bond: one to the solid)", "what_changes": "the bond", "here": "to *Si (a back bond)"}, {"series": "A molecule breaks one of a surface atom's bonds (the etchant: F₂; the proton's relay: none; the atom's end groups: F₂; the atom's bonds to the solid: 2; the earlier steps: 1 × HF; the kind of bond: one to the solid)", "what_changes": "the surface and its site, and where an atom has unlike bonds the one that breaks", "here": "Si(110), with one H on each top Si atom; site 1; (*Si)(*SiH)SiF₂; bond to *Si (a back bond)"}, {"series": "A molecule breaks one of a surface atom's bonds (the etchant: F₂; the proton's relay: none; the surface: Si(110), with one H on each top Si atom; the site: 1; the atom's end groups at first: F; the kind of bond: one to the solid; the earlier steps' gas: HF)", "what_changes": "the number of earlier steps on that atom, and where an atom has unlike bonds the one that breaks", "here": "1, (*Si)(*SiH)SiF₂, bond to *Si (a back bond)"}, {"series": "A molecule breaks one of a surface atom's bonds (the etchant: X₂; the proton's relay: none; the surface: Si(110), with one H on each top Si atom; the site: 1; the bond: to *Si (a back bond); the atom's end groups: X₂; the atom's bonds to the solid: 2; the earlier steps: 1 × HX)", "what_changes": "the halogen X", "here": "F"}], "method": {"slab": "The slab was cut from the bulk crystal, with 5 atomic layers and an H-capped back. The lowest layer and its H are held. For this record DFT relaxed all but the 24 held atoms of the slab's 86 (Si₆₀H₂₄F₂), in a periodic cell of 11.53 by 10.87 Å at 90° (1.25 nm²) that is 25 Å high. The cell's sides and the held atoms' places were set beforehand, with our DFT code, another plane-wave PAW code.", "dft": "Plane-wave PAW DFT in VASP 6.6.1, with a cutoff of 500 eV, a 2×2 mesh of k-points shifted from Γ by 0.5 and 0.5 of a step, Gaussian smearing of 0.01 eV and a dipole correction. Each gas is one molecule in a box, at the same cutoff. The PAW datasets are VASP's F_GW_new, H_GW and Si, whose projectors are applied in real space on slabs. Structures were converged on r²SCAN+rVV10's own forces, to 0.03 eV/Å unless a doubt says otherwise, by our optimiser, in which a learned potential only chooses the next point. Each energy is then a single point from a fresh start, with its total moment held at a whole number. Where a closed shell on a slab had orbitals that polarise easily, or a narrow gap, a start with opposed moments was tried too, and a triplet if that won, if the gap was narrow or, in r²SCAN+rVV10, if one atom had filled and empty levels close together. A molecule with a small gap was tried at other total moments. Other methods began from r²SCAN+rVV10's moments, and on a slab kept an open shell's total. The lowest state is given, and that search can miss a lower one. The values in HSE06-D3(BJ), rev-vdW-DF2 and RPBE are such single points on r²SCAN+rVV10's structures, and not those methods' own minima or saddles. RPBE has no dispersion term, so can put a state that dispersion binds, as it does a large adsorbed molecule, far too high. Short launches in RPBE start each run, seed its spins, and print the charges of r²SCAN+rVV10's orbitals, which they then hold still. Their energies and forces, of which VASP can warn, aren't used. HSE06's exact exchange is on VASP's coarser grid (PRECFOCK = Fast), which by an estimate puts about 1% of such cases off by 0.02 to 0.05 eV, or over 10% of a small value.", "search": "Paths were searched with the potential PET-MAD (PET-MAD-S 1.6, learned from r²SCAN without spin), with D3(BJ) added. From 1 choice of reacting atoms it relaxed 80 poses with the bonds half made, tried to climb from 15 of them to saddles, and drove the bonds from 26 other starts, and found 0 paths. A path, or another reaction altogether, may exist. Beside those counts, a second search from 33 new starts, with another learned potential, offered DFT no further path. Paths that begin after some other reaction were refused. That was so for 7 of the first search's tries, so another reaction may come first. Products with no other broken bond were also sought from every side of the bond. A further try sought open lines along which to lead the etchant to the bond, but none looked promising in PET-MAD, so DFT followed none.", "zero_point_terms": "They are harmonic, from the vibrations of 11 atoms at and around the reacting bonds, with all the others held. DFT's are from central differences of 0.03 Å, which soften the turning of an X–H, so that a free H₂'s or HF's reads up to about 200i cm⁻¹. "}, "known_errors": ["Where 17 saddles from the same search were set against experiments, mostly for small molecules on silicon and metals, r²SCAN+rVV10's energy from the gas was off by 0.38 eV on average (70% of their mean size), and too low in 16. Against seven measured activation energies of eliminations from silanes, halodisilanes and germanes in the gas, r²SCAN+rVV10 with zero-point terms was off by 0.18 eV on average (8%), and missed our mark on the changes between like reactions (0.28 eV off, or about 100% of their mean size). On those molecules ωB97M-V (7%) and CCSD(T) (5%) met our marks. The highest step of one atom's removal didn't predict the measured activation energies of eight whole etches of Si and SiO₂, and missed our mark. Three of those, all by halogens or their atoms, had a stage for which no path to a stable product was found, and the other five were off by 0.8 eV on average (about 80%). These checks, and any counts of repeated searches, are from calculations in our DFT code, another code. The quickest 26 of 28 steps that were searched afresh in both codes had the same sort of outcome, though in one a search found only a part of the path. Their r²SCAN+rVV10 barriers and other energies differed by a mean 0.018 eV (under 2%), and by at most 0.05 eV but for two reaction energies (0.13 and 0.28 eV), whose searches probably found different products. The other 2 weren't compared.", "In a random 44 steps with a whole barrier, a harder search from another seed moved that by a mean 0.04 eV (3%), and lowered no highest saddle by over 0.05 eV, but in two it found only a barrier 0.3 or 0.5 eV (5 or 48%) higher. Of eight with a partial or stray path, it lowered one by 1.05 eV (75% of those barriers' mean). Of 11 with no barrier, it gave a saddle in one. ", "Energies are electronic ones, extrapolated to no smearing, with no zero-point, thermal or entropy terms and no spin–orbit coupling. They hold for this slab and coverage, and the slab's size wasn't varied for this case.", "A surface that earlier steps prepared may not be in its lowest form. ", "An earlier step can leave the site far uphill, by up to 4 eV on diamond and SiC and about 1 eV on H-ended (110) faces of Si and Ge. The next step can relieve that strain, which may then be half or more of its reaction energy."], "doubts": ["In this step both of the molecule's halves form new bonds. A step in which one atom is taken and the rest escapes as a radical wasn't searched, and may be easier."], "reacting_bonds": {"mechanism_searched": "The reacting Si atom gains F, and the Si atom from which it parts gains F.", "where_the_product's_search_began": "directly", "bonds_to_form": ["Si49–F87", "Si46–F88"], "bonds_to_break": ["F87–F88", "Si49–Si46"]}, "outcome": "No path for this step was found, so the barrier is unknown. The search ended thus: “The search with the potential found no path.” The product is the lowest that a separate search with the potential found, relaxed by DFT.", "values": [{"quantity": "barrier", "definition": "No path was found.", "eV": null}, {"quantity": "reaction energy", "definition": "The energy of the surface after the step less that of the reactants apart. It's negative where the step releases energy.", "eV": {"r²SCAN+rVV10": -8.57, "HSE06-D3(BJ)": -8.28, "rev-vdW-DF2": -8.12, "RPBE": -7.99}, "agreement": "The slab's 3 methods with dispersion agree on the sign, and span 0.45 eV, or 5% of r²SCAN+rVV10's value. RPBE, without dispersion, has the same sign as r²SCAN+rVV10.", "zero_point_term_to_add_eV": {"r²SCAN+rVV10": 0.09}}], "states": {"about": "All of these are r²SCAN+rVV10's, unless a key names another method. An atom's number is its place in the cell, and a bonded neighbour is any atom within about 1.3 times the sum of the covalent radii, which at a saddle can be a mere contact. Energies count from the surface before the step, with any arriving gas far away. Stiff vibrations are the harmonic ones above 1300 cm⁻¹, of the atoms around the reacting bonds alone. A slab's gap and edges are those of the whole thin slab at its k-points, surface states and underside included, so they aren't the material's own. Those points omit Γ, so they can overstate even the slab's gap, and serve only to compare states. Where a molecule has no bound empty level, its LUMO is a state of its box. The dipole is the whole cell's, and is positive where its positive end is on top. Bader's charges are left out where their basins were doubtful, and on a slab with covalent bonds between like atoms, where their signs can mislead. Hirshfeld's are on another scale, and are usually several times smaller. ", "in_order": [{"state": "the surface before the step", "is": "a minimum", "lengths_Å": {"Si49–Si46": 2.38}, "stiff_vibrations_per_cm": [2155], "bonded_neighbours_Å": {"Si46": "Si37 2.35, Si39 2.35, Si49 2.38, Si28 2.39", "Si49": "F85 1.62, F84 1.62, Si58 2.35, Si46 2.38"}, "hirshfeld_charges_e": {"Si46": 0.0, "Si49": 0.3}, "gap_eV": {"r²SCAN+rVV10": 2.05, "HSE06-D3(BJ)": 2.49}, "band_edges_from_the_vacuum_eV": {"r²SCAN+rVV10": {"highest_filled": -5.5, "lowest_empty": -3.45}, "HSE06-D3(BJ)": {"highest_filled": -5.75, "lowest_empty": -3.26}}, "dipole_e_Å": -0.15}, {"state": "the arriving gas", "is": "a molecule of F₂", "lengths_Å": {"F87–F88": 1.4}, "bonded_neighbours_Å": {"F87": "F88 1.40", "F88": "F87 1.40"}, "hirshfeld_charges_e": {"F87": 0.0, "F88": 0.0}, "homo_lumo_gap_eV": {"r²SCAN+rVV10": 4.66, "HSE06-D3(BJ)": 7.13}}, {"state": "the surface after the step", "is": "a minimum", "energy_eV": -8.57, "lengths_Å": {"Si49–F87": 1.58, "Si46–F88": 1.63, "F87–F88": 2.8, "Si49–Si46": 4.91}, "stiff_vibrations_per_cm": [2143], "bonded_neighbours_Å": {"Si46": "F88 1.63, Si39 2.33, Si28 2.34, Si37 2.35", "Si49": "F87 1.58, F85 1.58, F84 1.59, Si58 2.33", "F87": "Si49 1.58", "F88": "Si46 1.63"}, "hirshfeld_charges_e": {"Si46": 0.16, "Si49": 0.48, "F87": -0.18, "F88": -0.16}, "gap_eV": {"r²SCAN+rVV10": 2.08, "HSE06-D3(BJ)": 2.52}, "band_edges_from_the_vacuum_eV": {"r²SCAN+rVV10": {"highest_filled": -5.86, "lowest_empty": -3.78}, "HSE06-D3(BJ)": {"highest_filled": -6.12, "lowest_empty": -3.6}}, "dipole_e_Å": -0.38}]}, "structures": {"about": "Positions in Å of the reacting groups and the atoms that hold them, with the vacuum along +z. The minima and saddles are r²SCAN+rVV10's. The slab is periodic in its plane, so two bonded atoms may be printed a cell apart.", "the surface before the step": "Si28 5.77 4.06 11.12; Si37 3.86 1.34 12.99; Si39 7.73 1.29 13.01; Si46 5.81 2.65 13.05; Si49 6.20 3.70 15.15; Si58 7.75 5.45 14.94; F84 7.15 2.64 15.93; F85 5.02 3.69 16.26", "the surface after the step": "Si28 5.76 4.08 11.03; Si37 3.85 1.34 12.95; Si39 7.73 1.31 12.92; Si46 5.81 2.63 12.86; Si49 6.83 5.09 16.99; Si58 8.03 5.71 15.10; F84 7.99 4.91 18.06; F85 5.86 6.18 17.60; F87 6.06 3.71 17.00; F88 5.91 3.54 14.21"}, "run_times": ["search for the lowest product with the learned potential PET-MAD and D3(BJ), 2 runs (86 to 88 atoms): 248 to 328 s each on 16 vCPUs (AMD EPYC).", "relaxations with the learned potential PET-MAD and D3(BJ) (86 atoms): 125 s on 8 vCPUs (AMD EPYC).", "search for the step's paths with the learned potential PET-MAD and D3(BJ), 2 runs (88 atoms): 697 to 5,187 s each on 16 vCPUs (AMD EPYC).", "starts for a second search with the learned potential PET-MAD and D3(BJ), 2 runs (88 atoms): 250 to 394 s each on 8 vCPUs (AMD EPYC).", "searches for saddles and their ends with a learned potential, and not DFT, 2 runs (88 atoms): 86 to 160 s each on one shared H100.", "single points of a molecule or a capped cluster in HSE06-D3(BJ), ωB97M-V, r²SCAN+rVV10, in a triple-zeta basis, in PySCF, 5 runs (2 to 19 atoms): 13 to 207 s each on 8 vCPUs (AMD EPYC).", "CCSD(T) of a molecule or a capped cluster in a triple-zeta basis, with MP2 in a quadruple-zeta one, in PySCF, 4 runs (17 to 19 atoms): 372 to 1,078 s each on 16 vCPUs (AMD EPYC, Intel Xeon).", "CCSD(T) of a molecule or a capped cluster in a triple-zeta basis, with MP2 in a quadruple-zeta one, in PySCF (2 atoms): 7 s on 8 vCPUs (AMD EPYC).", "search for open lines to the bond with the learned potential PET-MAD and D3(BJ) (88 atoms): 437 s on 16 vCPUs (Intel Xeon).", "search for an intact product with the learned potential PET-MAD and D3(BJ) (88 atoms): 369 s on 16 vCPUs (Intel Xeon)."]}